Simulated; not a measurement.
{"film": "amorphous InGaZnO₄ (cooled at 270 K/ps)", "defect": "two H in an oxygen vacancy", "method": "Plane-wave PAW DFT in VASP 6.6.1, with the potentials In_d, Ga_d_GW, Zn, O and H, at 450 eV, in a periodic amorphous cell of about 72 metal atoms, made self-consistent at the one k-point (¼, ¼, ¼). Each run begins with a rough one in PBEsol, which in a charged cell gives a BRMIX warning, as it starts from neutral atoms. Every run is a single point at a structure that r²SCAN relaxed in our DFT code, in a cell that a learned potential had quenched. A defect's structure is a minimum from a search about one site. It needn't be the lowest there, nor its charge the stable one. The cell has one defect for about 100 O, and a uniform background cancels any charge. Its O are matched to the perfect film's by the least movement, which also names any vacant site, and a distance from the defect is from the nearest of that site and its H. r²SCAN and LAK are meta-GGAs, and HSE06 is a screened hybrid. A quadrupole coupling, as NMR sees it, is C_Q = eQV_zz/h, where V_zz is the largest principal value in size of the electric field gradient at the nucleus, with the atoms at rest and no spin. η is that tensor's asymmetry, from 0 to 1, and near 1 the sign of C_Q means little. Q is 2.85783 for ²H, −25.58 for ¹⁷O, 772 for ¹¹⁵In, 107 for ⁷¹Ga and 122 for ⁶⁷Zn, in mb (Pyykkö, Mol. Phys. 116, 1328, 2018), the last good to 8%. The cores are frozen, so their polarisation is left out. The atoms described are any H, any hydroxyl's O, the nearest metal to any H on metal and, where electrons are trapped, the nearby metal or pair of metals whose spheres gain most s electrons in r²SCAN. Beside an H, those must also match the metals that hold the electrons in our DFT code. If that leaves no O or no metal, the most changed one is added, which is that within 4 Å whose 1s level the defect moves most, up or down. In, Ga and Zn count as bonded to O within 2.65, 2.35 and 2.5 Å, and to H within 2.45, 2.2 and 2.25, and H to O within 1.3.", "film's_making": "The film is modelled by 8 cubic, periodic and stoichiometric cells of 168 atoms, with no surface and no hydrogen of their own. A learned potential cooled each from a melt, at 270 K/ps from 1,900 to 700 K, at no pressure. r²SCAN relaxed the cells to zero pressure, though a cube keeps a shear stress of about 1 GPa, and aged them: it put a vacancy (neutral, and +2) or a proton at each O, or a hydride beside each metal atom, relaxed, undid that and relaxed again, and kept any form that was over 0.04 eV lower with no O–O or metal–metal bond. A wider search can still find lower ones. A sputtered or ALD film isn't made so, and its structure may differ.", "known_errors": "Against PySCF's r²SCAN with all electrons in 11 small molecules, the gradients at In, Ga and Zn were on average 10 to 12% too small with the usual potentials, and 2 to 4% with semicore ones, which free the next s and p shells. With either they were about 4% too small at O, and 3% too large at H. In four cells of amorphous InGaZnO₄, semicore potentials raised In's by 10%, Ga's by 9% and Zn's by 4%. No value here is corrected for that. In five defects' cells with the usual potentials, a cutoff of 600 eV or four k-points moved an element's in r²SCAN by under 1% on average. No larger cell was tried, and no second code has repeated a film.", "lab_check": "Against seven measured couplings of Zn, Ga and O in crystalline oxides and hydroxides, r²SCAN's median miss was 20%, which misses our bar of 15%, LAK's 20% and HSE06's 18%. r²SCAN's were 20 to 26% too small at three Ga, 43% at the one Zn, and up to 17% too large at three O. With semicore potentials, which we tried afterwards, its median miss was 18%. We found none at In or H, or in a film.", "series": "Quadrupole couplings: pairs of H in oxygen vacancies in amorphous InGaZnO₄ (cooled at 270 K/ps)", "cell": {"name": "cell 4, site 79", "atoms_with_no_defect": "In24 Ga24 Zn24 O96", "side_Å": 12.87, "film's_density_g/cm³": 5.75}, "charge": "+2", "hydrogen_is": "one H on metal and a hydroxyl", "metals_about_the_vacant_site_in_the_perfect_film": "InGaZn2", "atoms_within_4_Å_of_the_defect_or_described_below,_by_their_numbers_in_this_cell,_xyz_in_Å": "the vacant site: -0.36 0.11 0.06; H 167: 0.00 0.00 0.00; H 168: 3.56 0.16 0.69; O 98: 3.60 -0.07 -0.26; Ga 26: 0.54 -1.03 1.16; In 13: 0.46 1.23 -1.57; O 107: 4.48 2.13 1.29; O 140: 3.93 -0.40 2.86; Ga 39: 3.76 1.48 -1.26; Zn 61: -2.08 -0.76 -1.35; Zn 68: 5.29 -1.10 -0.55; Zn 58: -2.25 1.71 0.52; O 113: -1.17 2.50 -0.87; O 106: 1.05 0.16 2.47; O 73: 1.66 -2.22 0.25; O 165: -0.88 -2.09 1.70; O 139: -1.29 0.43 -2.61; O 92: 4.76 -2.44 0.81; O 121: 1.27 -0.57 -2.58; O 148: 2.21 2.37 -0.86; O 81: -3.37 0.33 -0.22; In 5: 5.48 1.19 3.04; Ga 33: 4.94 -1.94 2.68; O 161: -1.87 1.90 2.37; Ga 36: 2.39 0.07 3.78; O 87: -2.07 -2.56 -0.91; O 76: -6.11 0.08 -0.49; In 23: 2.96 3.52 0.93; Ga 42: 6.09 2.45 0.37; Ga 38: 3.02 -3.34 0.84; In 12: 0.11 2.08 2.97; O 120: 5.36 2.46 -1.35; O 143: -6.40 -0.76 2.62; O 112: 4.49 -1.73 -2.29; In 4: 2.28 -2.22 -1.86; O 122: 0.89 3.36 1.47; Zn 67: -1.19 -3.60 0.44; O 118: 3.81 1.04 -3.05; Ga 27: -2.26 -1.74 2.87; O 105: 2.91 1.81 4.23; Zn 60: -2.25 2.26 -2.67", "nuclei": [{"nucleus": "²H of atom 167", "is": "an H on metal", "neighbours_(and_how_many_O_each_metal_has)": "Ga at 1.65 Å (3 O), In at 2.05 Å (5 O); nearest O at 2.69 and 2.79 Å", "C_Q_MHz": {"r²SCAN": 0.074, "LAK": 0.078, "HSE06": 0.076}, "η": {"r²SCAN": 0.11, "LAK": 0.11, "HSE06": 0.12}}, {"nucleus": "²H of atom 168", "is": "a hydroxyl's H", "neighbours_(and_how_many_O_each_metal_has)": "nearest O at 0.975 and 2.25 Å; its O has Ga at 1.85 Å (4 O), Zn at 1.99 Å (4 O)", "C_Q_MHz": {"r²SCAN": 0.267, "LAK": 0.267, "HSE06": 0.268}, "η": {"r²SCAN": 0.03, "LAK": 0.03, "HSE06": 0.03}}, {"nucleus": "¹⁷O of atom 98", "is": "a hydroxyl's O", "neighbours_(and_how_many_O_each_metal_has)": "Ga at 1.85 Å (4 O), Zn at 1.99 Å (4 O); H at 0.975 Å", "from_the_defect_Å": 0.98, "in_the_perfect_film": "Ga at 1.80 Å (4 O), Zn at 1.93 Å (4 O), In at 2.25 Å (6 O)", "moved_from_there_Å": 0.46, "in_the_perfect_film_in_r²SCAN": {"C_Q_MHz": 4.27, "η": 0.96}, "C_Q_MHz": {"r²SCAN": -6.17, "LAK": -6.37, "HSE06": -6.22}, "η": {"r²SCAN": 0.49, "LAK": 0.43, "HSE06": 0.52}}, {"nucleus": "⁷¹Ga of atom 26", "is": "the nearest metal to an H on metal", "neighbours": "O at 1.84, 1.85 and 1.87 Å; H at 1.65 Å; nearest metal Zn at 3.17 Å", "from_the_defect_Å": 1.65, "in_the_perfect_film": "O at 1.84, 1.84, 1.88 and 1.88 Å; nearest metal Zn at 3.14 Å", "moved_from_there_Å": 0.03, "in_the_perfect_film_in_r²SCAN": {"C_Q_MHz": 7.9, "η": 0.97}, "C_Q_MHz": {"r²SCAN": 9.9, "LAK": 10.0, "HSE06": 10.7}, "η": {"r²SCAN": 0.93, "LAK": 0.93, "HSE06": 0.93}}], "other_atoms_within_4_Å": {"columns": "the atom (and its neighbours), its distance from the defect in Å, C_Q in MHz in the perfect film in r²SCAN, the same here in r²SCAN, LAK and HSE06, and η here in r²SCAN", "rows": ["In 13 (5 O and 1 H, was 6 O) 2.05 -149 -81 -79 -83 0.86", "O 107 (In2Ga) 2.26 4.86 4.49 4.22 4.68 0.69", "O 140 (InGa2) 2.28 4.63 3.57 3.23 3.80 0.91", "Ga 39 (4 O) 2.36 21.4 -11.8 -11.9 -12.2 0.97", "Zn 61 (3 O, was 4 O) 2.38 -25.4 44.6 45.4 45.3 0.71", "Zn 68 (4 O) 2.47 -18.3 -20.3 -20.7 -21.3 0.45", "Zn 58 (3 O, was 4 O) 2.52 25.9 50.5 51.5 51.0 0.16", "O 113 (InZn3) 2.69 2.24 1.52 1.51 1.50 0.57", "O 106 (InGa2) 2.69 5.94 5.92 5.47 6.21 0.51", "O 73 (InGa2) 2.79 5.22 5.51 5.17 5.77 0.62", "O 165 (Ga2Zn) 2.79 5.98 6.06 5.67 6.26 0.55", "O 139 (In2Zn2) 2.84 2.22 1.55 1.49 1.53 0.55", "O 92 (InGa2Zn) 2.87 -1.33 -1.73 -1.70 -1.71 0.33", "O 121 (In3) 2.93 3.67 4.77 4.43 5.03 0.44", "O 148 (In3Ga) 3.01 2.58 2.95 2.77 3.07 0.67", "O 81 (GaZn3) 3.03 -2.84 2.69 2.57 2.81 0.91", "In 5 (6 O) 3.21 -199 -196 -195 -208 0.82", "Ga 33 (5 O) 3.21 -19.1 21.6 21.7 22.7 0.65", "O 161 (InGaZn) 3.30 5.59 5.73 5.28 5.98 0.05", "Ga 36 (4 O) 3.30 11.1 -6.6 -6.7 -7.1 0.96", "O 87 (InZn3) 3.31 2.40 2.69 2.59 2.78 0.74", "O 76 (GaZn2, was Ga2Zn2) 3.41 -3.88 -4.37 -4.20 -4.49 0.44", "In 23 (5 O) 3.42 -64 -99 -97 -106 0.39", "Ga 42 (4 O, was 5 O) 3.42 -24.1 -21.2 -21.4 -22.1 0.97", "Ga 38 (5 O) 3.55 7.5 10.6 10.7 11.0 0.42", "In 12 (5 O) 3.55 -116 126 124 133 0.66", "O 120 (InGa2Zn) 3.56 4.88 4.63 4.43 4.78 0.34", "O 143 (InGaZn2) 3.61 2.58 2.60 2.38 2.75 0.25", "O 112 (In2GaZn) 3.65 -1.79 0.77 0.73 0.85 0.87", "In 4 (5 O, was 6 O) 3.68 180 -210 -209 -223 0.93", "O 122 (In2Zn2) 3.76 3.31 3.40 3.25 3.50 0.61", "Zn 67 (4 O) 3.81 25.9 26.2 26.8 26.6 0.54", "O 118 (In3Ga) 3.85 -1.63 -2.45 -2.37 -2.51 0.54", "Ga 27 (4 O) 3.87 12.3 10.6 10.6 11.0 0.73", "O 105 (Ga2Zn) 3.95 -3.85 -3.80 -3.64 -3.94 0.68", "Zn 60 (4 O) 3.96 22.8 23.8 24.3 24.1 0.36"]}, "run_times": ["r²SCAN ground state, with core levels and field gradients, in VASP, 2 runs (168 to 169 atoms): 773 to 905 s each on 16 vCPUs (Intel Xeon).", "LAK ground state, with core levels and field gradients, in VASP (169 atoms): 864 s on 16 vCPUs (Intel Xeon).", "HSE06 ground state, with core levels and field gradients, in VASP (169 atoms): 4,084 s on 16 vCPUs (Intel Xeon)."]}